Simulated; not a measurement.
{"formula": "Ag2ZnScF7", "space_group": "Imm2", "property": "Raman spectrum", "method": {"name": "harmonic modes at Γ, from force constants, Born charges and Raman tensors by perturbation theory in r²SCAN, with Placzek's formula for a powder's areas at 532 nm and 300 K, off resonance", "program": "The DFT code, with our own scripts for the modes, their symmetries and their areas", "known_error": "In our tests on 40 insulators, half of 110 measured Raman lines were met within 1.4%, and nine in ten within 7%; the line of largest area was the one that is measured strongest in 8 of 10 crystals (whose spectra we took from memory), and no efficiency was set against a measured one."}, "notes": ["Strongest means of largest area. Widths aren't calculated, and a narrow line may stand taller.", "A mode whose frequency is imaginary or zero has no Raman strength.", "Only a few kinds of bond are examined in naming a mode's motion, so it may also stretch others.", "A negative frequency is an imaginary one.", "Stability away from Γ wasn't calculated.", "The remaining notes are on the crystal's structure and ground state.", "r²SCAN puts Cu's and Ag's filled d levels too high, so such a compound's gap is typically 1 to 2 eV too narrow, and can close."], "caution": "Some of these results are doubtful; see the notes after them.", "values": {"lines_allowed_by_symmetry": 63, "strongest_line_cm-1": 78, "strongest_line_percent_of_area": 18, "strongest_line_efficiency_1e-9_per_cm_per_sr": 13, "total_efficiency_1e-9_per_cm_per_sr": 76, "lines": [{"frequency_cm-1": -18, "symmetry": "A2", "area_percent_of_strongest": null, "kinetic_energy_and_motion": "F 97%"}, {"frequency_cm-1": 17, "symmetry": "B2", "area_percent_of_strongest": null, "kinetic_energy_and_motion": "Ag 83%"}, {"frequency_cm-1": 23, "symmetry": "A1", "area_percent_of_strongest": null, "kinetic_energy_and_motion": "Ag 94%"}, {"frequency_cm-1": 25, "symmetry": "B1", "area_percent_of_strongest": null, "kinetic_energy_and_motion": "Ag 95%"}, {"frequency_cm-1": 45, "symmetry": "A1", "area_percent_of_strongest": null, "kinetic_energy_and_motion": "Ag 79%"}, {"frequency_cm-1": 53, "symmetry": "A2", "area_percent_of_strongest": 3, "kinetic_energy_and_motion": "Ag 74%, F 16%"}, {"frequency_cm-1": 55, "symmetry": "B2", "area_percent_of_strongest": "<1", "kinetic_energy_and_motion": "Ag 54%, F 22%, Sc 18%"}, {"frequency_cm-1": 60, "symmetry": "B1", "area_percent_of_strongest": "<1", "kinetic_energy_and_motion": "Ag 80%"}, {"frequency_cm-1": 62, "symmetry": "A1", "area_percent_of_strongest": 4, "kinetic_energy_and_motion": "Ag 78%, F 15%"}, {"frequency_cm-1": 62, "symmetry": "A2", "area_percent_of_strongest": "<1", "kinetic_energy_and_motion": "Ag 93%"}, {"frequency_cm-1": 65, "symmetry": "B2", "area_percent_of_strongest": 8, "kinetic_energy_and_motion": "Ag 50%, F 33%"}, {"frequency_cm-1": 78, "symmetry": "B2", "area_percent_of_strongest": 100, "kinetic_energy_and_motion": "F 90%"}, {"frequency_cm-1": 87, "symmetry": "A1", "area_percent_of_strongest": "<1", "kinetic_energy_and_motion": "Ag 40%, F 31%, Zn 23%"}, {"frequency_cm-1": 91, "symmetry": "B1", "area_percent_of_strongest": "<1", "kinetic_energy_and_motion": "Ag 40%, Zn 31%, F 28%"}, {"frequency_cm-1": 95, "symmetry": "B1", "area_percent_of_strongest": "<1", "kinetic_energy_and_motion": "F 43%, Zn 33%, Ag 21%"}, {"frequency_cm-1": 110, "symmetry": "B2", "area_percent_of_strongest": 31, "kinetic_energy_and_motion": "F 100%"}, {"frequency_cm-1": 115, "symmetry": "B2", "area_percent_of_strongest": 7, "kinetic_energy_and_motion": "F 76%, Ag 22%"}, {"frequency_cm-1": 122, "symmetry": "A2", "area_percent_of_strongest": "<1", "kinetic_energy_and_motion": "Zn 50%, F 19%, Sc 19%"}, {"frequency_cm-1": 126, "symmetry": "A1", "area_percent_of_strongest": 4, "kinetic_energy_and_motion": "F 67%, Ag 26%"}, {"frequency_cm-1": 132, "symmetry": "B1", "area_percent_of_strongest": "<1", "kinetic_energy_and_motion": "F 96%"}, {"frequency_cm-1": 132, "symmetry": "A1", "area_percent_of_strongest": 2, "kinetic_energy_and_motion": "F 36%, Zn 33%, Sc 24%"}, {"frequency_cm-1": 137, "symmetry": "A2", "area_percent_of_strongest": 43, "kinetic_energy_and_motion": "F 93%"}, {"frequency_cm-1": 141, "symmetry": "A1", "area_percent_of_strongest": 20, "kinetic_energy_and_motion": "F 95%"}, {"frequency_cm-1": 144, "symmetry": "A2", "area_percent_of_strongest": 5, "kinetic_energy_and_motion": "F 99%"}, {"frequency_cm-1": 149, "symmetry": "B1", "area_percent_of_strongest": "<1", "kinetic_energy_and_motion": "F 50%, Zn 29%"}, {"frequency_cm-1": 152, "symmetry": "B2", "area_percent_of_strongest": "<1", "kinetic_energy_and_motion": "F 63%"}, {"frequency_cm-1": 154, "symmetry": "A2", "area_percent_of_strongest": 7, "kinetic_energy_and_motion": "F 72%"}, {"frequency_cm-1": 164, "symmetry": "B1", "area_percent_of_strongest": 1, "kinetic_energy_and_motion": "F 54%, Zn 39%"}, {"frequency_cm-1": 167, "symmetry": "B2", "area_percent_of_strongest": "<1", "kinetic_energy_and_motion": "F 77%"}, {"frequency_cm-1": 170, "symmetry": "A1", "area_percent_of_strongest": 54, "kinetic_energy_and_motion": "F 99%"}, {"frequency_cm-1": 177, "symmetry": "B1", "area_percent_of_strongest": 15, "kinetic_energy_and_motion": "F 98%"}, {"frequency_cm-1": 184, "symmetry": "A2", "area_percent_of_strongest": 1, "kinetic_energy_and_motion": "F 91%"}, {"frequency_cm-1": 190, "symmetry": "B2", "area_percent_of_strongest": 4, "kinetic_energy_and_motion": "F 100%"}, {"frequency_cm-1": 193, "symmetry": "A1", "area_percent_of_strongest": "<1", "kinetic_energy_and_motion": "F 75%"}, {"frequency_cm-1": 196, "symmetry": "B1", "area_percent_of_strongest": "<1", "kinetic_energy_and_motion": "F 89%"}, {"frequency_cm-1": 196, "symmetry": "A2", "area_percent_of_strongest": 3, "kinetic_energy_and_motion": "F 96%"}, {"frequency_cm-1": 220, "symmetry": "B2", "area_percent_of_strongest": "<1", "kinetic_energy_and_motion": "F 93%"}, {"frequency_cm-1": 226, "symmetry": "A1", "area_percent_of_strongest": "<1", "kinetic_energy_and_motion": "F 60%, Sc 21%"}, {"frequency_cm-1": 241, "symmetry": "B2", "area_percent_of_strongest": "<1", "kinetic_energy_and_motion": "F 47%, Sc 24%"}, {"frequency_cm-1": 257, "symmetry": "A1", "area_percent_of_strongest": 1, "kinetic_energy_and_motion": "F 85%"}, {"frequency_cm-1": 268, "symmetry": "B1", "area_percent_of_strongest": 27, "kinetic_energy_and_motion": "F 100%"}, {"frequency_cm-1": 272, "symmetry": "A1", "area_percent_of_strongest": 18, "kinetic_energy_and_motion": "F 96%"}, {"frequency_cm-1": 278, "symmetry": "B2", "area_percent_of_strongest": 3, "kinetic_energy_and_motion": "F 99%"}, {"frequency_cm-1": 288, "symmetry": "A1", "area_percent_of_strongest": 36, "kinetic_energy_and_motion": "F 100%"}, {"frequency_cm-1": 303, "symmetry": "A1", "area_percent_of_strongest": "<1", "kinetic_energy_and_motion": "Zn 67%, F 28%; stretches Zn–F"}, {"frequency_cm-1": 305, "symmetry": "B2", "area_percent_of_strongest": "<1", "kinetic_energy_and_motion": "F 37%, Sc 31%, Zn 31%; stretches Zn–F"}, {"frequency_cm-1": 315, "symmetry": "A1", "area_percent_of_strongest": "<1", "kinetic_energy_and_motion": "F 40%, Zn 32%, Sc 27%; stretches Zn–F"}, {"frequency_cm-1": 341, "symmetry": "B1", "area_percent_of_strongest": "<1", "kinetic_energy_and_motion": "F 43%, Sc 32%, Zn 25%; stretches Zn–F"}, {"frequency_cm-1": 345, "symmetry": "A2", "area_percent_of_strongest": "<1", "kinetic_energy_and_motion": "F 46%, Sc 31%, Zn 23%; stretches Zn–F"}, {"frequency_cm-1": 355, "symmetry": "B1", "area_percent_of_strongest": 1, "kinetic_energy_and_motion": "F 100%; stretches Zn–F"}, {"frequency_cm-1": 373, "symmetry": "B2", "area_percent_of_strongest": 15, "kinetic_energy_and_motion": "F 100%; stretches Sc–F"}, {"frequency_cm-1": 393, "symmetry": "A1", "area_percent_of_strongest": 56, "kinetic_energy_and_motion": "F 100%; stretches Sc–F"}, {"frequency_cm-1": 406, "symmetry": "B2", "area_percent_of_strongest": "<1", "kinetic_energy_and_motion": "F 56%, Sc 44%; stretches Sc–F"}, {"frequency_cm-1": 408, "symmetry": "A2", "area_percent_of_strongest": 25, "kinetic_energy_and_motion": "F 100%; stretches Sc–F and Zn–F"}, {"frequency_cm-1": 409, "symmetry": "A1", "area_percent_of_strongest": 1, "kinetic_energy_and_motion": "F 60%, Sc 40%; stretches Sc–F"}, {"frequency_cm-1": 452, "symmetry": "B1", "area_percent_of_strongest": "<1", "kinetic_energy_and_motion": "F 79%; stretches Zn–F"}, {"frequency_cm-1": 478, "symmetry": "B2", "area_percent_of_strongest": "<1", "kinetic_energy_and_motion": "F 67%, Sc 33%; stretches Sc–F"}, {"frequency_cm-1": 486, "symmetry": "A1", "area_percent_of_strongest": "<1", "kinetic_energy_and_motion": "F 67%, Sc 33%; stretches Sc–F"}, {"frequency_cm-1": 494, "symmetry": "A2", "area_percent_of_strongest": "<1", "kinetic_energy_and_motion": "F 64%, Sc 35%; stretches Sc–F"}, {"frequency_cm-1": 512, "symmetry": "B1", "area_percent_of_strongest": "<1", "kinetic_energy_and_motion": "F 74%, Sc 24%; stretches Sc–F and Zn–F"}, {"frequency_cm-1": 521, "symmetry": "B2", "area_percent_of_strongest": "<1", "kinetic_energy_and_motion": "F 99%; stretches Sc–F and Zn–F"}, {"frequency_cm-1": 539, "symmetry": "B1", "area_percent_of_strongest": "<1", "kinetic_energy_and_motion": "F 100%; stretches Zn–F"}, {"frequency_cm-1": 552, "symmetry": "A1", "area_percent_of_strongest": 64, "kinetic_energy_and_motion": "F 100%; stretches Sc–F and Zn–F"}], "optical_modes_by_where_symmetry_allows_them": {"Raman": "12A2", "Raman and infrared": "19A1 + 15B1 + 17B2"}, "mean_electronic_permittivity": 2.6}, "structure": {"cell": {"a": 7.445, "b": 10.61, "c": 7.785}, "sites": [["Ag", "4c", 0.2431, 0, 0], ["Ag", "4d", 0, 0.2635, 0.2146], ["Zn", "4c", 0.2477, 0, 0.4661], ["Sc", "4d", 0, 0.2485, 0.7186], ["F", "2a", 0, 0, 0.3762], ["F", "2b", 0, 0.5, 0.0489], ["F", "4d", 0, 0.1552, 0.948], ["F", "4d", 0, 0.3474, 0.4932], ["F", "8e", 0.1979, 0.133, 0.6458], ["F", "8e", 0.1999, 0.3663, 0.7857]], "relaxed_in": "r²SCAN", "starting_structure": "a calculated one from the Materials Cloud three-dimensional crystals database, as copied in the data set Massive Atomic Diversity"}, "ground_state": {"method": "r²SCAN", "program": "dft", "energy_above_hull_meV_per_atom": 12, "magnetic_order": "none"}, "notes_on_the_results": {"notes": ["Its lines under 50 cm⁻¹ aren't counted among the strongest, in the shares or in the efficiencies. They lie close to the laser's own line, and their areas go nearly as the inverse square of an unsure frequency. As calculated, and in percent of the strongest line above 50 cm⁻¹, those areas are 6 at 17, 13 at 23, 1 at 25 and 4 at 45 cm⁻¹.", "In the vibration at 78 cm⁻¹, with the largest move of an atom taken as 0.1 Å, the first-order changes of length include −0.02 to +0.02 Å for Zn–F (1.97 to 2.03 Å long, and changing most at 2.03) and −0.07 to +0.07 Å for Ag–F (2.34 to 2.68 Å long, and changing most at 2.67).", "For the three strongest lines above 50 cm⁻¹, the sites with at least 15% of the kinetic energy are: F5 (46%) and F6 (21%) in the B2 line at 78 cm⁻¹; F5 (54%) and F6 (39%) in the A1 line at 552 cm⁻¹; F4 (42%) and F3 (40%) in the A1 line at 393 cm⁻¹. An element's sites are numbered in the structure's order.", "With a least direct gap of only 2.47 eV in r²SCAN, the Raman strengths are rough, and in our test a gap of 1.2 eV gave ZnO the wrong strongest line. They grow fast as a gap narrows, so any error in the gap shows in them, and a laser of 2.33 eV that is near the real gap, or above it, gives other strengths, by resonance.", "The lowest frequency is too near zero to tell whether the crystal would distort, since for such a vibration a real one under 29 cm⁻¹ can't be told from an imaginary one.", "The polar mode at 17 cm⁻¹ is so soft that a small error in the forces would move it far.", "Polar modes are given at their transverse frequencies, with only the Raman area that is scattered within about 15 cm⁻¹ of those. Their longitudinal and oblique waves scatter at other frequencies, up to 582 cm⁻¹, and are left out of the lines, the total and the shares."]}, "run_times": {"this_property": ["r²SCAN DFPT Γ-point phonons, permittivity and Born charges with their ground state (22 atoms, 48 k-points, further k-points of its own for the field's response): 1.7 min on 16 vCPUs (AMD EPYC).", "r²SCAN DFPT Raman tensors and χ⁽²⁾ with their ground state (22 atoms, 3×3×3 k-mesh, further k-points of its own for the field's response): 2.9 min on 16 vCPUs (AMD EPYC).", "Together these used 74 vCPU-minutes."]}}